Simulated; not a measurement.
{"formula": "CdAsP", "space_group": "I2_12_12_1", "property": "band gap", "method": {"name": "HSE06, without phonons or spin–orbit coupling, but for the values that name the coupling", "program": "dft", "known_error": "In our tests on 150 semiconductors to which it gave 1 to 4 eV, HSE06 missed the measured gap by 0.3 eV on average, and was up to about 1 eV too narrow in ionic ones."}, "notes": ["Coordinates of k are in the reciprocal axes of the conventional cell."], "values": {"band_gap_eV": 1.14, "gap_type": "indirect", "valence_top_at": "zone-boundary point k = (0, 0, 1)", "conduction_bottom_at": "Γ", "least_direct_gap_eV": 1.75, "least_direct_gap_at": "zone-boundary point k = (0, 0, 1)", "band_gap_with_spin_orbit_eV": 1.15}, "structure": {"cell": {"a": 4.597, "b": 7.63, "c": 8.164}, "sites": [["Cd", "4a", 0.1348, 0, 0.25], ["As", "4b", 0.25, 0.5581, 0], ["P", "4c", 0, 0.25, 0.6715]], "relaxed_in": "r²SCAN", "starting_structure": "a calculated one from the Materials Project"}, "ground_state": {"method": "r²SCAN", "program": "dft", "energy_above_hull_meV_per_atom": 30, "band_gap_eV": 0.82, "magnetic_order": "none"}, "notes_on_the_results": {"notes": ["The gap with spin–orbit coupling is HSE06's, plus the 0.01 eV that the coupling adds to the gap in r²SCAN on this structure."]}, "run_times": {"this_property": ["HSE06 single point with band energies (6 atoms, 144 k-points, bands at 2 k-points): 2.0 min on 16 vCPUs (Intel Xeon).", "r²SCAN+SOC single point with band energies (6 atoms, 96 k-points, with a search for the band edges over many further k-points): 38 s on 16 vCPUs (AMD EPYC).", "Together these used 42 vCPU-minutes.", "Of these, the runs added for a study of the band edges with spin–orbit coupling (methods run: r²SCAN+SOC) used 10 vCPU-minutes.", "A calculation may also rest on runs that weren't added for it."]}}